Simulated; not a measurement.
{"formula": "BaLa2PtO5", "space_group": "P4/mbm", "property": "point defect", "of": {"defect": "La on Pt's site"}, "method": {"name": "HSE06 supercell at one k-point, with the atoms held where r²SCAN left them after a search in PBEsol, and corrected for its size", "program": "VASP 6.6.1, with our DFT code for the band gap and the permittivities, and pydefect 0.10.1 for the correction", "known_error": "This sort of defect wasn't checked systematically, but donors' levels deeper than 0.1 eV were 0.3 eV from measured ones on average, and anion vacancies' 0.5 eV."}, "notes": ["Charges from +1 to −1 were calculated, in a supercell of 72 atoms whose images lie 11.4 Å apart. There, at one mean-value k-point, away from Γ, VASP relaxed eight defect structures with PBEsol, and then, with r²SCAN, the best at each charge that the defect held. A relaxation stops, often at its first step in the second functional, once it is predicted to gain under 4 meV more in the first or 8 meV in the second, and that gain is counted. One that runs out of steps may have up to 50 meV left. The size correction (after Kumagai and Oba) uses a static permittivity of 27 to 31 by axis.", "Where La has a partly filled d or f shell, its levels are less sure, since its structures and spins come from semilocal functionals, and a hybrid too can misplace such a shell. Much of the conduction-band bottom lies on La, whose 4f levels r²SCAN misplaces, so the defect's levels are less sure than usual.", "Only the nearest neighbours are listed, so longer bonds may be left out.", "In such a compound of Pt, HSE06's gap may be too wide as well as too narrow, and the levels' depths err with it.", "The remaining notes are on the crystal's structure and ground state.", "In our tests on compounds of Rh, Ir, Pd, Pt or Au with oxygen or a halogen, the gap in r²SCAN was typically 30 to 50% narrower than HSE06's, which may itself be too wide.", "With spin–orbit coupling a gap in r²SCAN is usually too narrow, so it needn't be nearer the real one than the gap without."], "caution": "Some of these results are doubtful; see the notes after them.", "structure": {"cell": {"a": 6.908, "c": 5.945}, "sites": [["Ba", "2a", 0, 0, 0], ["La", "4h", 0.1753, 0.6753, 0.5], ["Pt", "2d", 0, 0.5, 0], ["O", "2b", 0, 0, 0.5], ["O", "8k", 0.3586, 0.8586, 0.2464]], "relaxed_in": "r²SCAN", "starting_structure": "a measured one from the Crystallography Open Database"}, "values": {"host_band_gap_eV": 3.67, "stable_charges": [1, 0], "further_charges_may_be_stable": true, "transition_levels": [{"charges": "+1/0", "above_valence_band_eV": null, "below_conduction_band_eV": null}]}, "ground_state": {"method": "r²SCAN", "program": "our DFT code", "energy_above_hull_meV_per_atom": 0, "magnetic_order": "none"}, "notes_on_the_results": {"notes": ["VASP then ran HSE06 on two of the defect's structures and on the perfect cell, with the atoms held. Those are the states that were stable in r²SCAN or might become so, with any other spin that lay lowest in PBEsol but that neither of the two could hold, and the hybrid hasn't tested any other charge. The valence-band top is the perfect cell's highest level, moved by r²SCAN's step from its k-point to the true top, and the gap of 3.7 eV is HSE06's by our DFT code. These values leave out spin–orbit coupling, which narrows the ground state's gap by 0.14 eV.", "As the Fermi level rises through the gap, the defect's charge goes from +1 to 0. (+1/0) isn't settled: at a charge of 0, the study in r²SCAN, with self-interaction taken out, traps its electron, and the hybrid binds it less than that study does, and by under 0.6 eV if at all, on a structure from that study. It isn't known whether the defect can turn negative.", "Counting from the valence-band top, the study from r²SCAN's energies, in the same gap, has (+1/0) at 2.78 eV. That study's energy at a charge of 0 isn't plain r²SCAN's, whose self-interaction tends to spread a carrier. The trapped electron's energy is taken from its orbital, as calculated in the same structure without that carrier.", "At a charge of +1, it has 4 O at 2.25 Å, where Pt had 4 O at 2.01 Å, and lies 0.7 Å off the site.", "With self-interaction taken out, the study in r²SCAN traps an electron 0.89 eV from the conduction-band bottom, at a charge of 0. Methods can differ by half an eV or more on such a carrier, even on one structure.", "These further numbers aren't settled. A state at a charge of 0 isn't counted, since a carrier is bound less than in r²SCAN with its self-interaction taken out. If it is counted, then by HSE06's own states, at +1 and 0, (+1/0) lies 0.30 eV below the conduction-band bottom.", "No starting structure put a second electron into the first one's distortion, so a state with two may lie lower than any here, which would deepen its level or add one."]}, "run_times": {"this_property": ["Our DFT code, r²SCAN single point (18 atoms, 36 k-points): 10 s on 4 vCPUs (AMD EPYC).", "Our DFT code, HSE06 single point with band energies (18 atoms, 36 k-points, bands at 4 k-points): 2.1 min on 16 vCPUs (AMD EPYC).", "Our DFT code, r²SCAN single point with band energies (18 atoms, 5×5×5 k-mesh, bands at 4 k-points): 15 s on 4 vCPUs (AMD EPYC).", "Our DFT code, r²SCAN DFPT Γ-point phonons, permittivity and Born charges with their ground state (18 atoms, 36 k-points, further k-points of its own for the field's response): 43 s on 16 vCPUs (AMD EPYC).", "pydefect, finite-size charge corrections, 12 runs: 2 to 3 s each on 4 vCPUs (AMD EPYC), summing to 29 s.", "Its runs, timed or not, include those on the perfect crystal, and the semilocal search for the defect's structures."]}}